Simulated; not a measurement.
{"formula": "InCrO4Cl", "space_group": "C2/m", "property": "electric field gradients and quadrupole couplings", "method": {"name": "r²SCAN", "program": "dft", "known_error": "In our tests on 74 crystals, 83 quadrupole couplings of various elements lay typically 10% from the measured ones, and within 25% four times in five, though small ones can be far off."}, "notes": ["The gradients are for atoms at rest. Vzz is the tensor's principal value of largest size. A coupling is the size of eQVzz/h, for the isotope's tabulated quadrupole moment Q (Stone, IAEA, INDC(NDS)-0833, 2021). A site's number counts its element's sites in the structure's order.", "Spin–orbit coupling is left out, which can move the gradients at and beside In. In our tests it moved some heavy elements' by next to nothing, and Bi's in Bi₂Se₃ by over half.", "The remaining notes are on the crystal's structure and ground state.", "In a chromate or an alkali metal's vanadate, the gap in r²SCAN can be too wide, as four were by 15 to 23% in our tests."], "caution": "Some of these results are doubtful; see the notes after them.", "values": {"sites": {"In": {"Vzz_1e21_V_per_m2": -1.5, "asymmetry": 0.83, "isotope": "115In", "quadrupole_coupling_size_MHz": 28.0, "highest_NQR_line_MHz": 4.4}, "Cr": {"Vzz_1e21_V_per_m2": 0.56, "asymmetry": 0.81, "isotope": "53Cr", "quadrupole_coupling_size_MHz": 2.03, "highest_NQR_line_MHz": 1.12}, "Cl": {"Vzz_1e21_V_per_m2": -12.5, "asymmetry": 0.61, "Vzz_axis": "along b", "isotope": "35Cl", "quadrupole_coupling_size_MHz": 24.8, "highest_NQR_line_MHz": 13.1}, "O1": {"Vzz_1e21_V_per_m2": 5.69, "asymmetry": 0.18, "isotope": "17O", "quadrupole_coupling_size_MHz": 3.52, "highest_NQR_line_MHz": 1.05}, "O2": {"Vzz_1e21_V_per_m2": 5.36, "asymmetry": 0.09, "isotope": "17O", "quadrupole_coupling_size_MHz": 3.32, "highest_NQR_line_MHz": 0.994}, "O3": {"Vzz_1e21_V_per_m2": 6.17, "asymmetry": 0.09, "isotope": "17O", "quadrupole_coupling_size_MHz": 3.82, "highest_NQR_line_MHz": 1.14}}}, "structure": {"cell": {"a": 8.771, "b": 6.883, "c": 8.997, "beta": 116.46}, "sites": [["In", "4i", 0.0498, 0, 0.2244], ["Cr", "4i", 0.3103, 0, 0.6621], ["Cl", "4i", 0.2112, 0, 0.0533], ["O", "4i", 0.1307, 0, 0.6757], ["O", "4i", 0.2669, 0, 0.4647], ["O", "8j", 0.076, 0.3084, 0.2463]], "relaxed_in": "r²SCAN", "starting_structure": "a calculated one from the Alexandria database"}, "ground_state": {"method": "r²SCAN", "program": "dft", "energy_above_hull_meV_per_atom": 0, "magnetic_order": "none"}, "notes_on_the_results": {"notes": ["By Löwdin's projections, Cl's p orbital along the axis of Vzz holds 1.93 electrons, and the two across it 1.72 each on average. These counts move charge from anions to cations, so they compare only between sites with like neighbours, and to about 0.03 electron. In our tests such counts followed large changes of a gradient, but not always those of about 10%.", "Where the asymmetry is near 1, Vzz's sign and axis say little."]}, "run_times": {"this_property": ["r²SCAN single point with electric field gradients (14 atoms, 180 k-points): 7 s on 16 vCPUs (AMD EPYC).", "r²SCAN single point (14 atoms, 180 k-points): 8 s on 16 vCPUs (AMD EPYC).", "Together these used 4.0 vCPU-minutes."]}}